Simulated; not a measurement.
{"formula": "SrCaPdAu", "space_group": "F-43m", "property": "plasma frequency and Fermi velocity", "method": {"name": "r²SCAN", "program": "The DFT code and BoltzTraP2 26.3.1", "known_error": "In our tests on 28 metals, its plasma frequencies missed the measured ones by 13% in the median and were mostly too high, most of all in the magnets Fe and FeSn, at 1.7 and 2.6 times the measured."}, "notes": ["BoltzTraP2 interpolated the bands from 84 irreducible k-points. The sums over the Fermi surface are at 300 K, without spin–orbit coupling. The plasma frequency is Drude's, unscreened. All electrons are taken to have one mean free path λ, which isn't calculated. Correlations that make electrons heavier are left out."], "structure": {"cell": {"a": 7.331}, "sites": [["Sr", "4a", 0, 0, 0], ["Ca", "4b", 0.5, 0.5, 0.5], ["Pd", "4c", 0.25, 0.25, 0.25], ["Au", "4d", 0.75, 0.75, 0.75]], "relaxed_in": "r²SCAN", "starting_structure": "a calculated one from the Alexandria database"}, "values": {"plasma_frequency_eV": 5.14, "rms_fermi_velocity_1e5_m_per_s": 6.66, "resistivity_times_mean_free_path_1e-16_ohm_m2": 13.9}, "ground_state": {"method": "r²SCAN", "program": "dft", "energy_above_hull_meV_per_atom": 78, "magnetic_order": "none"}, "notes_on_the_results": {"notes": ["On their own k-mesh, these sums have 0.56 states per eV and atom at the Fermi level."]}, "run_times": {"this_property": ["r²SCAN single point with band energies, 3 runs (4 atoms, 432 k-points): from 9 s (bands at 35 k-points) to 43 s (bands at 320 k-points) on 4 vCPUs (Intel Xeon), summing to 76 s.", "BoltzTraP2, band interpolation and Boltzmann transport, 2 runs (4 atoms, 3 bands): 6 s (35 irreducible k-points) and 6 s (84 irreducible k-points) on 4 vCPUs (AMD EPYC).", "Together these used 5.9 vCPU-minutes."]}}